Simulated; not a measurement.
{"formula": "Sr2MnSi2O7", "space_group": "P-42_1m", "property": "magnetic ordering temperature, exchange couplings and magnons", "method": {"name": "r²SCAN+U (U = 1.7 eV on Mn) fit to collinear orders' energies, with a classical Monte Carlo", "program": "The DFT code and UppASD 6.0.2", "known_error": "On oxides and fluorides with a U it was mostly too low, and came within a quarter of the measured ordering temperature for 7 of 9 in our first test but only 1 of 11 in a second, where it gave 0.1 to 2 times the measured one, and it was far too high for a ferromagnetic iodide."}, "notes": ["These values belong to the calculated collinear order, which may well not be the real one, and another order would have others.", "The couplings are from the energies of collinear orders, with the relaxed crystal held. 13 runs were made, in cells of up to 48 atoms. The k-meshes have 12 to 27 points.", "The model leaves out anisotropy, which can hold a collinear order against a small gain.", "The Curie–Weiss temperature is much rougher than an ordering temperature, and can have the wrong sign where couplings compete.", "A coupling's neighbours are the number of such pairs that an atom of its first site has, on average.", "With the same couplings, quantum spins S would have mean-field and Curie–Weiss temperatures (S + 1)/S times as large as these classical ones.", "With a U the couplings and magnons may still be too strong. Classical spins order too low, which can hide that in the temperature.", "The remaining notes are on the crystal's structure and ground state.", "In our tests on oxides of divalent Mn or Ni, the gap in r²SCAN with a U was mostly too narrow, by up to 1.8 eV.", "r²SCAN+U can choose the wrong magnetic order, or give one to a crystal that really has none."], "structure": {"cell": {"a": 8.143, "c": 5.157}, "sites": [["Sr", "4e", 0.1665, 0.6665, 0.4939], ["Mn", "2a", 0, 0, 0], ["Si", "4e", 0.3632, 0.8632, 0.0616], ["O", "2c", 0, 0.5, 0.8335], ["O", "4e", 0.3601, 0.8601, 0.7511], ["O", "8f", 0.0784, 0.196, 0.7914]], "relaxed_in": "r²SCAN+U (U = 1.7 eV on Mn)", "starting_structure": "a measured one from the Crystallography Open Database"}, "values": {"neel_temperature_K": null, "mean_field_temperature_K": null, "curie_weiss_temperature_K": -7.0, "model_keeps_the_order": false, "magnon_bandwidth_meV": null, "mean_spins_with_what_they_induce_μB": {"Mn": 5.0}, "chief_couplings": [{"pair": "Mn–Mn", "distance_Å": 5.16, "neighbours": 2, "spins": "parallel", "J_meV": -0.02}, {"pair": "Mn–Mn", "distance_Å": 5.76, "neighbours": 4, "spins": "opposed", "J_meV": -0.44}, {"pair": "Mn–Mn", "distance_Å": 8.14, "neighbours": 4, "spins": "parallel", "J_meV": -0.01}]}, "measured": ["The measured magnetic order is antiferromagnetic, with k = (0, 0, 1/2), at 1.7 K, by neutron diffraction, on a powder (Nambu et al., arXiv:2410.04042, 2024).", "The measured Néel temperature is 3.4 K (quoted by Nambu et al., arXiv:2410.04042, 2024).", "A real order can be non-collinear, or repeat over a longer distance than any of the few arrangements that are calculated."], "ground_state": {"method": "r²SCAN+U", "program": "dft", "energy_above_hull_meV_per_atom": 0, "magnetic_order": "antiferromagnetic"}, "notes_on_the_results": {"notes": ["They are fitted to E = −Σ J e·e over pairs of unit vectors, so a positive J favours parallel spins. There are 4 couplings, out to 8.1 Å, which take in those of longer bonds. Of the couplings, 1 is too small to tell from none, and taken as none. The fit misses the energies by 0.00 meV per spin, where those energies span 1.8 meV per spin.", "All of one atom's couplings add up to: Mn +1.68 meV. In such a sum each counts as positive where it favours this order. In the model, parallel spins lie 1.7 meV per spin above this order, with the structure held.", "Cooled in UppASD, the model ends in another collinear order, 0.04 meV per spin below this order. That gain is 4.3% of the cooled state's energy. In that state the Mn–Mn pairs at 5.16 Å that are parallel in this order have a mean cosine of −1.00.", "In a classical Monte Carlo (UppASD) the cooled state orders at 3.8 K, against 6.8 K in mean field. Since that state isn't the collinear order that was calculated, neither of its temperatures is given as a value."]}, "run_times": {"this_property": ["r²SCAN+U single point, 3 runs (spin-polarised): from 25 s (24 atoms, 24 k-points) to 92 s (48 atoms, 12 k-points) on 4 vCPUs (AMD EPYC), summing to 2.4 min.", "r²SCAN+U single point, 10 runs (48 atoms, spin-polarised): from 26 s (12 k-points) to 66 s (3×3×3 k-mesh) on 16 vCPUs, summing to 6.6 min.", "UppASD, classical Heisenberg Monte Carlo temperature scan with the model's ground state (2 spins and 10 couplings per cell, supercells of some thousands of spins): 24 s on 16 vCPUs (AMD EPYC).", "Together these used 2.0 vCPU-hours."]}}